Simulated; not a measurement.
{"formula": "HoAuGe", "space_group": "P6_3mc", "property": "band gap", "method": {"name": "HSE06, without phonons or spin–orbit coupling", "program": "our DFT code", "known_error": "In our tests HSE06 closed several narrow gaps, of up to 0.3 eV, and an optical one of 0.75 eV. A zero can also be false where the real crystal has a lower symmetry."}, "notes": ["The remaining notes are on the crystal's structure and ground state.", "Ho is calculated as trivalent, with its 4f electrons held in the core, so their moment and levels are left out. Its PAW file is pslibrary's, regenerated with an added f projector that was set by agreement with VASP.", "The ground state's values with spin–orbit coupling are our DFT code's without it, plus the changes that VASP finds in r²SCAN, since our DFT code can't add it with our PAW files that hold 4f electrons in the core."], "caution": "Some of these results are doubtful; see the notes after them.", "values": {"band_gap_eV": 0.0}, "structure": {"cell": {"a": 4.416, "c": 7.282}, "sites": [["Ho", "2a", 0, 0, 0], ["Au", "2b", "1/3", "2/3", 0.2083], ["Ge", "2b", "1/3", "2/3", 0.7927]], "relaxed_in": "r²SCAN", "starting_structure": "a measured one from the Crystallography Open Database"}, "ground_state": {"method": "r²SCAN", "program": "our DFT code", "energy_above_hull_meV_per_atom": 0, "band_gap_eV": 0.0, "band_gap_with_spin_orbit_eV": 0.0, "magnetic_order_without_4f_moments": "none"}, "notes_on_the_results": {"notes": ["The valence and conduction bands overlap, by at least 0.57 eV.", "With spin–orbit coupling a gap may open where bands touch or cross.", "The remaining notes are on the crystal's structure and ground state.", "Learned potentials relaxed some other structures of this formula and put them higher, and DFT didn't calculate them, so one may still be lower."]}, "run_times": {"this_property": ["Our DFT code, HSE06 single point with band energies (6 atoms, 144 k-points, bands at 3 k-points): 53 s on 16 vCPUs (AMD EPYC)."]}}